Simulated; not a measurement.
{"formula": "Fe4Rh3", "space_group": "I4/mmm", "property": "relaxed structure and formation energy", "method": {"name": "r²SCAN", "program": "dft", "known_error": "On magnetic metals in our tests, it missed measured formation enthalpies by 0.08 eV per atom and volumes by 2% on average. Its competing phases and elements may have used any of our builds. Put on one zero, their energies agreed within 0.13 meV per atom in nine of ten, but about one magnetic run in fifty ended in another state."}, "notes": ["A learned potential took the relaxation's first steps, and DFT finished it. No distortion of lower symmetry was looked for, except any that an order of spins or orbitals brings, so the crystal may be unstable against one.", "The hull is built from a list of measured and predicted phases of these elements, in the same method. Most of those were relaxed by a learned potential and then loosely by DFT, which in a few left the potential's cell as it was.", "In our tests the cohesive energies of 22 transition metals missed by 0.4 eV per atom on average, and a compound carries its elements' errors in proportion.", "The states at the Fermi level are averaged over about 0.1 eV.", "A label such as Fe1 counts that element's sites, in the structure's order.", "The formation energy is relative to ferromagnetic bcc Fe and fcc Rh.", "Our list of phases has no other structure of this formula, so none was compared.", "r²SCAN puts the magnetic metals Cr, Fe and Co too low in energy beside many of their compounds, so one that has been made can seem unstable, most of all where that element is among its competing phases. In our tests, the formation energies of CoSb, Co₂P, Zr₂Co, HfCo₂, FeGe, FeSi and Cr₃Si lay about 0.1 to 0.2 eV per atom above measured ones, but those of Pt's alloys with Cr or Fe (CrPt₃, FePt, FePt₃ and Fe₃Pt) lay about as far below.", "The calculation leaves out spin–orbit coupling, which is strong on Rh, and can change or remove the moments, and with them the order and any gap.", "r²SCAN can give a metal moments that are too large, or that the real one lacks, and can choose the wrong order."], "values": {"formation_energy_eV_per_atom": -0.142, "energy_above_hull_meV_per_atom": 82, "cohesive_energy_eV_per_atom": 5.14, "band_gap_eV": 0.0, "states_at_fermi_level_per_eV_per_atom": 0.55, "unenhanced_sommerfeld_coefficient_mJ_per_K2_per_mol_of_atoms": 1.29, "density_g_per_cm3": 9.65, "volume_Å3_per_atom": 13.08, "magnetic_order": "ferromagnetic", "kind_of_order_is_decided_in_this_method": true, "net_moment_μB_per_formula_unit": 15.16, "dimensions_of_bonding": 3, "is_polar": false, "nearest_neighbours_Å": {"Fe–Fe": 2.53, "Fe–Rh": 2.53}, "neighbours": {"Fe1": "8 Fe (4 at 2.53 and 4 at 2.91 Å) and 5 Rh (4 at 2.53 and 1 at 3.00 Å)", "Fe2": "8 Fe (4 at 2.53 and 4 at 2.91 Å) and 5 Rh (4 at 2.57 and 1 at 2.93 Å)", "Rh1": "10 Fe (8 at 2.57 and 2 at 3.00 Å) and 4 Rh at 2.91 Å", "Rh2": "5 Fe (4 at 2.53 and 1 at 2.93 Å) and 8 Rh (4 at 2.77 and 4 at 2.91 Å)"}, "lowest_mixture_of_other_formulas": [{"formula": "Fe9Rh7", "space_group": "Pm-3m", "share_of_atoms": 0.857, "formation_energy_eV_per_atom": -0.226, "structure_is_by_analogy": true}, {"formula": "Fe5Rh3", "space_group": "Cmmm", "share_of_atoms": 0.143, "formation_energy_eV_per_atom": -0.212, "structure_is_from": "Alexandria"}], "energy_above_that_mixture_meV_per_atom": 82}, "structure": {"cell": {"a": 2.913, "c": 21.582}, "sites": [["Fe", "4e", 0, 0, 0.1391], ["Fe", "4e", 0, 0, 0.4286], ["Rh", "2a", 0, 0, 0], ["Rh", "4e", 0, 0, 0.2928]], "relaxed_in": "r²SCAN", "before_relaxation": {"source": "a calculated one from the Alexandria database", "space_group": "I4/mmm", "cell": {"a": 2.917, "c": 21.706}, "sites": [["Fe", "4e", 0, 0, 0.1374], ["Fe", "4e", 0, 0, 0.4277], ["Rh", "2a", 0, 0, 0], ["Rh", "4e", 0, 0, 0.2931]]}}, "notes_on_the_results": {"notes": ["The relaxed crystal is itself among the listed phases, one from Alexandria."]}, "run_times": {"relaxation_and_ground_state": ["The learned potential PET-OMat, first guess at the structure, which DFT may not use (7 atoms): 8 s on 4 vCPUs (AMD EPYC).", "r²SCAN single point, 14 runs: from 7 s (7 atoms, 128 k-points, spin-polarised) to 25 s (7 atoms, 1,152 k-points, spin-polarised) on 4 vCPUs (AMD EPYC), summing to 3.4 min.", "r²SCAN single point, 10 runs (spin-polarised): from 7 s (14 atoms, 200 k-points, light settings) to 28 s (28 atoms, 144 k-points, light settings) on 16 vCPUs, summing to 2.2 min.", "r²SCAN relaxation, 4 runs (spin-polarised): from 13 s (7 atoms, 400 k-points, 6 steps) to 38 s (14 atoms, 225 k-points, 7 steps) on 16 vCPUs (AMD EPYC), summing to 93 s.", "r²SCAN single point with band energies (7 atoms, 1,152 k-points, bands at 230 k-points, spin-polarised): 18 s on 16 vCPUs (AMD EPYC).", "Together these used 79 vCPU-minutes."]}}